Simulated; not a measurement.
{"formula": "LiNb3O8", "space_group": "Cmcm", "property": "Bader charges", "method": {"name": "r²SCAN, with Bader's analysis of the density", "program": "our DFT code", "known_error": "In our tests on over 100 crystals, our DFT code's and VASP's mean charges of an element differed by 0.01 e in the median, and by about 0.3 e at most, in perchlorates, where our DFT code's match a calculation with all the electrons."}, "notes": ["Sites are numbered by element in the order of the structure's list, and are given only where an element's atoms differ by 0.05 e or more.", "A Bader charge is not an oxidation state: in a salt it's usually smaller, and in an alloy it also counts how the atoms share the space.", "Our own script averages the atoms' charges, and gives any maximum of the density on a bond between two like atoms of a non-metal or metalloid to those atoms.", "The remaining notes are on the crystal's structure and ground state.", "In a wide-gap oxide of Ti, V, Nb, Ta, Mo or W, the gap in r²SCAN is typically 0 to 15% below the measured edge of absorption, by our tests."], "structure": {"cell": {"a": 3.804, "b": 20.675, "c": 8.832}, "sites": [["Li", "4c", 0, 0.0139, 0.25], ["Nb", "4c", 0, 0.2596, 0.25], ["Nb", "8f", 0, 0.1274, 0.5562], ["O", "4c", 0, 0.788, 0.25], ["O", "4c", 0, 0.9208, 0.25], ["O", "8f", 0, 0.0645, 0.0746], ["O", "8f", 0, 0.2039, 0.0919], ["O", "8f", 0, 0.3469, 0.0909]], "relaxed_in": "r²SCAN", "starting_structure": "a guess, made by putting other elements into another crystal's structure, and relaxing or resizing it with learned potentials"}, "values": {"mean_charges_e": {"Li": 0.91, "Nb": 2.83, "O": -1.18}, "charges_of_unlike_sites_e": {"O1": -1.29, "O2": -1.26, "O3": -1.07, "O4": -1.12, "O5": -1.24}, "mean_basin_volumes_Å3": {"Li": 3.6, "Nb": 9.7, "O": 16.3}}, "ground_state": {"method": "r²SCAN", "program": "our DFT code", "energy_above_hull_meV_per_atom": 36, "magnetic_order": "none"}, "notes_on_the_results": {"notes": ["The basins leave out 6% of the cell, where the density is under 0.001 electrons per bohr³.", "The remaining notes are on the crystal's structure and ground state.", "The crystal lies 36 meV per atom above another structure of this formula, a measured one (COD 9015591) in space group P2_1/c."]}, "run_times": {"this_property": ["Our DFT code, r²SCAN single point with Bader charges (24 atoms, 120 k-points): 12 s on 16 vCPUs (AMD EPYC)."]}}